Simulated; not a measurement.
{"series": "β-Hydride elimination from X in ZnX2, in the gas", "what_changes": "the ligand X", "about": "These values are gathered from the members' own records, and the series may have further members that aren't given here. A pair of members is compared in the methods that have both. The methods disagree on it if two put it in opposite orders, each by more than any stated margin, and it's otherwise too close to tell if one is within that margin. Signs are counted likewise. A percentage is null where the mean size is within the margin. Agreement between methods doesn't show that they're right.", "quantities": [{"quantity": "the reaction's enthalpy at 298 K, in kJ/mol", "methods_and_checks": ["Single points, in Gaussian bases, on PBE0-D3(BJ) structures, with shared vibrational and spin–orbit terms. CCSD(T) is in a triple-zeta basis, with MP2's correction to quadruple zeta. A member may never have been made. The check that follows covers only the members that are marked as within it. On 16 measured enthalpies of reductive elimination (of H2, CH4, SiH4 or a halogen, mostly from groups 13 and 14), ωB97M-V is off by a mean of 11 kJ/mol (3.7%), and passes the marks that were set beforehand."], "members": [{"member": "ZnEt2 (X = Et)", "ωB97M-V": 99.5, "PBE0-D3(BJ)": 115.1, "r²SCAN-D4": 107.8, "ωB97M(2)": 104.6, "CCSD(T)": 105.9}, {"member": "Zn(nPr)2 (X = nPr, propyl)", "ωB97M-V": 92.2, "PBE0-D3(BJ)": 104.9, "r²SCAN-D4": 97.5, "ωB97M(2)": 97.8, "CCSD(T)": 100.9}, {"member": "Zn(iPr)2 (X = iPr, isopropyl)", "ωB97M-V": 79.0, "PBE0-D3(BJ)": 92.6, "r²SCAN-D4": 85.7, "ωB97M(2)": 85.4, "CCSD(T)": 89.6}, {"member": "Zn(iBu)2 (X = iBu, isobutyl)", "ωB97M-V": 89.0, "PBE0-D3(BJ)": 98.8, "r²SCAN-D4": 91.3, "ωB97M(2)": 94.6, "CCSD(T)": 99.2}, {"member": "Zn(tBu)2 (X = tBu, tert-butyl)", "ωB97M-V": 67.7, "PBE0-D3(BJ)": 79.3, "r²SCAN-D4": 73.4, "ωB97M(2)": 75.1, "CCSD(T)": 81.5}, {"member": "Zn(vinyl)2 (X = vinyl, vinyl)", "ωB97M-V": 159.7, "PBE0-D3(BJ)": 180.5, "r²SCAN-D4": 172.3, "ωB97M(2)": 159.5, "CCSD(T)": 162.7}, {"member": "Zn(NHMe)2 (X = NHMe, methylamido)", "ωB97M-V": 105.4, "PBE0-D3(BJ)": 119.8, "r²SCAN-D4": 114.0, "ωB97M(2)": 110.7, "CCSD(T)": 111.9}, {"member": "Zn(NMe2)2 (X = NMe2, dimethylamido)", "ωB97M-V": 89.7, "PBE0-D3(BJ)": 102.3, "r²SCAN-D4": 96.1, "ωB97M(2)": 95.9, "CCSD(T)": 99.0}, {"member": "Zn(NEtMe)2 (X = NEtMe, ethylmethylamido)", "ωB97M-V": 77.6, "PBE0-D3(BJ)": 87.6, "r²SCAN-D4": 81.7, "ωB97M(2)": 83.9, "CCSD(T)": 90.0}, {"member": "Zn(NEt2)2 (X = NEt2, diethylamido)", "ωB97M-V": 85.2, "PBE0-D3(BJ)": 94.8, "r²SCAN-D4": 89.4, "ωB97M(2)": 90.3, "CCSD(T)": 97.7}, {"member": "Zn(NiPr2)2 (X = NiPr2, diisopropylamido)", "ωB97M-V": 86.8, "PBE0-D3(BJ)": 93.3, "r²SCAN-D4": 87.3, "ωB97M(2)": 92.4, "CCSD(T)": 99.9}, {"member": "Zn(OMe)2 (X = OMe, methoxo)", "ωB97M-V": 94.1, "PBE0-D3(BJ)": 106.3, "r²SCAN-D4": 104.6, "ωB97M(2)": 98.2, "CCSD(T)": 101.2}, {"member": "Zn(OEt)2 (X = OEt, ethoxo)", "ωB97M-V": 75.3, "PBE0-D3(BJ)": 85.1, "r²SCAN-D4": 82.5, "ωB97M(2)": 80.5, "CCSD(T)": 87.0}, {"member": "Zn(OiPr)2 (X = OiPr, isopropoxo)", "ωB97M-V": 65.7, "PBE0-D3(BJ)": 73.5, "r²SCAN-D4": 71.5, "ωB97M(2)": 72.6, "CCSD(T)": 81.3}], "agreement": {"margin": 4.0, "all methods": {"on_each_member's_sign": {"agree": 14, "disagree": 0}, "on_each_pair's_order": {"agree": 69, "disagree": 0, "too_close_to_tell": 22}}, "PBE0-D3(BJ) against ωB97M-V": {"on_each_member's_sign": {"agree": 14, "disagree": 0}, "on_each_pair's_order": {"agree": 76, "disagree": 0, "too_close_to_tell": 15}, "mean_difference": 11.9, "mean_absolute_difference_as_percent_of_the_mean_size": 13.2, "mean_absolute_difference_in_changes_between_members_as_percent_of_their_mean_size": 17.8}, "r²SCAN-D4 against ωB97M-V": {"on_each_member's_sign": {"agree": 14, "disagree": 0}, "on_each_pair's_order": {"agree": 76, "disagree": 0, "too_close_to_tell": 15}, "mean_difference": 6.3, "mean_absolute_difference_as_percent_of_the_mean_size": 7.0, "mean_absolute_difference_in_changes_between_members_as_percent_of_their_mean_size": 16.1}, "ωB97M(2) against ωB97M-V": {"on_each_member's_sign": {"agree": 14, "disagree": 0}, "on_each_pair's_order": {"agree": 77, "disagree": 0, "too_close_to_tell": 14}, "mean_difference": 5.33, "mean_absolute_difference_as_percent_of_the_mean_size": 5.9, "mean_absolute_difference_in_changes_between_members_as_percent_of_their_mean_size": 7.6}, "CCSD(T) against ωB97M-V": {"on_each_member's_sign": {"agree": 14, "disagree": 0}, "on_each_pair's_order": {"agree": 72, "disagree": 0, "too_close_to_tell": 19}, "mean_difference": 10.1, "mean_absolute_difference_as_percent_of_the_mean_size": 11.1, "mean_absolute_difference_in_changes_between_members_as_percent_of_their_mean_size": 18.0}}}, {"quantity": "the saddle point's enthalpy over the separate reactants at 298 K, in kJ/mol", "methods_and_checks": ["Single points, in Gaussian bases, on PBE0-D3(BJ) structures, with shared vibrational and spin–orbit terms. CCSD(T) is in a triple-zeta basis, with MP2's correction to quadruple zeta. A member may never have been made. The check that follows covers only the members that are marked as within it. A check on 9 measured activation energies (of β-hydride elimination from alkyls of B, Al and Ga, and of the decay of SiH4, Si2H6 and GeH4) missed its marks, as only 5 gave a saddle in PBE0. With ωB97M-V added for such saddles, 9 of the same cases give one, and ωB97M-V is off by a mean of 10 kJ/mol (6.3%), and most on Si2H6, whose saddle lies under its products. Its changes between like molecules are 83% off, and too few are clear for a verdict."], "members": [{"member": "ZnEt2 (X = Et)", "ωB97M-V": 188.2, "PBE0-D3(BJ)": 184.2, "r²SCAN-D4": 169.8, "ωB97M(2)": 190.3, "CCSD(T)": 187.6}, {"member": "Zn(nPr)2 (X = nPr, propyl)", "ωB97M-V": 178.9, "PBE0-D3(BJ)": 174.5, "r²SCAN-D4": 159.9, "ωB97M(2)": 180.2, "CCSD(T)": 177.8}, {"member": "Zn(iPr)2 (X = iPr, isopropyl)", "ωB97M-V": 185.7, "PBE0-D3(BJ)": 180.5, "r²SCAN-D4": 167.1, "ωB97M(2)": 187.8, "CCSD(T)": 185.3}, {"member": "Zn(tBu)2 (X = tBu, tert-butyl)", "ωB97M-V": 187.9, "PBE0-D3(BJ)": 181.7, "r²SCAN-D4": 169.9, "ωB97M(2)": 190.5, "CCSD(T)": 188.2}, {"member": "Zn(vinyl)2 (X = vinyl, vinyl)", "ωB97M-V": 234.0, "PBE0-D3(BJ)": 235.4, "r²SCAN-D4": 217.2, "ωB97M(2)": 234.9, "CCSD(T)": 235.9}, {"member": "Zn(NHMe)2 (X = NHMe, methylamido)", "ωB97M-V": 179.3, "PBE0-D3(BJ)": 175.6, "r²SCAN-D4": 163.0, "ωB97M(2)": 181.5, "CCSD(T)": 175.9}, {"member": "Zn(NMe2)2 (X = NMe2, dimethylamido)", "ωB97M-V": 177.0, "PBE0-D3(BJ)": 173.6, "r²SCAN-D4": 162.0, "ωB97M(2)": 179.6, "CCSD(T)": 173.6}, {"member": "Zn(NEtMe)2 (X = NEtMe, ethylmethylamido)", "ωB97M-V": 169.3, "PBE0-D3(BJ)": 167.1, "r²SCAN-D4": 156.1, "ωB97M(2)": 171.6, "CCSD(T)": 166.9}, {"member": "Zn(NEt2)2 (X = NEt2, diethylamido)", "ωB97M-V": 177.5, "PBE0-D3(BJ)": 175.0, "r²SCAN-D4": 165.5, "ωB97M(2)": 179.3, "CCSD(T)": 175.4}, {"member": "Zn(NiPr2)2 (X = NiPr2, diisopropylamido)", "ωB97M-V": 168.2, "PBE0-D3(BJ)": 166.2, "r²SCAN-D4": 156.8, "ωB97M(2)": 171.4, "CCSD(T)": 166.9}, {"member": "Zn(OMe)2 (X = OMe, methoxo)", "ωB97M-V": 155.1, "PBE0-D3(BJ)": 152.4, "r²SCAN-D4": 142.9, "ωB97M(2)": 158.9, "CCSD(T)": 154.4}, {"member": "Zn(OEt)2 (X = OEt, ethoxo)", "ωB97M-V": 142.7, "PBE0-D3(BJ)": 139.9, "r²SCAN-D4": 131.2, "ωB97M(2)": 146.1, "CCSD(T)": 142.3}, {"member": "Zn(OiPr)2 (X = OiPr, isopropoxo)", "ωB97M-V": 133.4, "PBE0-D3(BJ)": 131.2, "r²SCAN-D4": 122.4, "ωB97M(2)": 137.3, "CCSD(T)": 134.3}], "agreement": {"margin": 4.0, "all methods": {"on_each_member's_sign": {"agree": 13, "disagree": 0}, "on_each_pair's_order": {"agree": 65, "disagree": 0, "too_close_to_tell": 13}}, "PBE0-D3(BJ) against ωB97M-V": {"on_each_member's_sign": {"agree": 13, "disagree": 0}, "on_each_pair's_order": {"agree": 68, "disagree": 0, "too_close_to_tell": 10}, "mean_difference": -3.07, "mean_absolute_difference_as_percent_of_the_mean_size": 1.9, "mean_absolute_difference_in_changes_between_members_as_percent_of_their_mean_size": 7.6}, "r²SCAN-D4 against ωB97M-V": {"on_each_member's_sign": {"agree": 13, "disagree": 0}, "on_each_pair's_order": {"agree": 65, "disagree": 0, "too_close_to_tell": 13}, "mean_difference": -14.9, "mean_absolute_difference_as_percent_of_the_mean_size": 8.5, "mean_absolute_difference_in_changes_between_members_as_percent_of_their_mean_size": 13.7}, "ωB97M(2) against ωB97M-V": {"on_each_member's_sign": {"agree": 13, "disagree": 0}, "on_each_pair's_order": {"agree": 68, "disagree": 0, "too_close_to_tell": 10}, "mean_difference": 2.48, "mean_absolute_difference_as_percent_of_the_mean_size": 1.4, "mean_absolute_difference_in_changes_between_members_as_percent_of_their_mean_size": 4.0}, "CCSD(T) against ωB97M-V": {"on_each_member's_sign": {"agree": 13, "disagree": 0}, "on_each_pair's_order": {"agree": 68, "disagree": 0, "too_close_to_tell": 10}, "mean_difference": -0.977, "mean_absolute_difference_as_percent_of_the_mean_size": 0.8, "mean_absolute_difference_in_changes_between_members_as_percent_of_their_mean_size": 6.9}}}]}